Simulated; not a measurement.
{"material": "amorphous Hf₅₁Sr₃₄La₁₅ oxide", "nominal_atomic_percent": {"Hf": 19.73, "La": 5.8, "O": 61.32, "Sr": 13.15}, "how_its_cells_were_made": "The learned potential PET-MAD-S 1.6 cooled 6 melts of about 102 atoms (starting temperature 4500 K) at 98 to 300 K/ps, with its pressure corrected to DFT's, to 45% of their starting temperature, and then to 300 K in a few ps. VASP, in r²SCAN+rVV10 without spin, then relaxed each glass's atoms and volume at 0 K. Springs kept the hot anions from pairing. So fast a quench leaves more disorder than a real glass has, and the composition may really crystallise or unmix.", "cell": "Number 6 of 6. One cell's values scatter about the glass's.", "atoms_in_the_cell": {"Hf": 20, "La": 6, "O": 63, "Sr": 14}, "structure": {"method": "A learned potential's quench, last relaxed in r²SCAN+rVV10 by our DFT code.", "cubic_cell_side_angstrom": 11.679, "positions_angstrom": {"Hf": [[11.3, 8.16, 10.84], [0.57, 4.34, 0.68], [8.13, 1.97, 0.64], [9.05, 3.89, 3.09], [2.16, 10.35, 0.97], [3.66, 4.17, 7.21], [10.44, 2.58, 8.86], [1.74, 7.97, 3.75], [1.43, 1.53, 6.34], [10.01, 6.9, 2.39], [7.08, 9.82, 7.0], [3.69, 5.67, 3.84], [0.53, 1.2, 11.48], [5.42, 6.0, 9.96], [5.61, 0.31, 1.93], [9.26, 6.24, 7.76], [0.64, 10.92, 4.3], [10.81, 1.31, 2.56], [4.44, 1.0, 7.86], [3.4, 3.54, 10.6]], "La": [[8.09, 8.24, 10.09], [9.82, 8.66, 5.23], [5.44, 8.22, 1.86], [5.84, 4.49, 1.54], [5.24, 10.23, 10.5], [2.67, 7.01, 0.02]], "O": [[10.79, 6.68, 6.57], [8.99, 1.69, 7.92], [9.51, 5.65, 4.0], [0.09, 11.6, 6.21], [8.18, 4.03, 1.2], [5.51, 6.3, 3.15], [0.36, 6.15, 11.4], [9.63, 7.62, 0.54], [6.1, 8.61, 5.79], [0.39, 2.63, 1.71], [10.6, 4.98, 1.75], [1.32, 1.12, 4.31], [2.87, 2.83, 5.86], [5.13, 6.45, 0.27], [2.3, 2.13, 11.53], [11.65, 3.4, 10.69], [7.21, 10.13, 9.0], [8.37, 8.08, 7.35], [3.12, 7.28, 2.46], [6.83, 9.04, 0.16], [5.17, 5.18, 8.15], [6.2, 2.19, 1.47], [10.11, 6.99, 9.55], [0.51, 9.13, 5.26], [3.18, 2.84, 8.72], [7.44, 5.91, 9.79], [5.2, 7.91, 9.35], [1.02, 8.21, 9.36], [7.31, 0.13, 0.36], [4.72, 0.82, 3.61], [0.98, 8.75, 0.61], [8.03, 5.11, 6.82], [0.05, 2.7, 7.22], [2.15, 5.46, 7.2], [3.72, 9.12, 0.32], [0.8, 0.13, 1.71], [5.04, 0.64, 9.62], [3.08, 8.12, 5.27], [8.8, 1.77, 2.58], [3.16, 5.44, 9.94], [6.25, 10.29, 2.75], [8.62, 8.1, 3.28], [1.56, 11.21, 10.94], [11.44, 7.89, 3.17], [10.05, 4.53, 8.65], [10.16, 0.98, 0.63], [7.25, 4.02, 3.8], [3.92, 11.6, 1.06], [10.5, 11.2, 3.61], [5.48, 11.19, 6.88], [10.15, 9.71, 10.34], [5.32, 3.92, 10.82], [8.75, 2.57, 10.47], [4.01, 3.94, 3.04], [5.37, 2.58, 7.11], [4.56, 5.21, 5.56], [11.27, 0.91, 9.66], [1.67, 5.96, 4.23], [10.5, 2.78, 4.1], [2.57, 0.28, 7.41], [2.16, 9.98, 3.17], [8.57, 10.53, 5.96], [2.53, 4.61, 0.7]], "Sr": [[5.43, 2.78, 4.73], [0.73, 10.7, 8.75], [8.84, 0.03, 9.88], [9.39, 5.06, 11.04], [0.69, 5.38, 9.09], [9.56, 1.01, 5.73], [2.73, 1.93, 2.42], [11.65, 4.68, 5.34], [4.6, 7.28, 7.0], [1.3, 7.68, 6.98], [7.18, 6.23, 4.9], [7.15, 3.53, 8.47], [8.58, 10.05, 1.66], [4.54, 10.29, 4.76]]}}, "density": {"method": "The volume that VASP's r²SCAN+rVV10 gave after the learned potential's quench.", "known_error": "It was 4% from the measured density (root mean square) in 45 oxide glasses and dense films.", "g_per_cm3": 6.92}, "thermal_conductivity": {"method": "Calculated by the harmonic theory of Allen and Feldman, in r²SCAN+rVV10 without spin, by our plane-wave PAW DFT code. That relaxed the cell's atoms again at its volume, to 0.003 eV/Å, and found its force constants by perturbation theory, at 500 eV and Γ. They were interpolated to 4×4×4 wavevectors, with the long-ranged forces of the Born charges. A mode's diffusivity sums its couplings to the others by the heat flux, and we gave that sum's delta function a Gaussian's standard deviation of 0.87 meV, which is four spacings of the lower half of the modes. The modes have Bose–Einstein statistics, and the structure is frozen at every temperature. Anharmonicity, the long free paths of sound waves, any electrons' heat and a film's interfaces are left out.", "known_error": "It usually reads low, and it failed its check on films. For about 55 bulk oxide glasses at room temperature, it gave a median 0.8 of the measured value, and 0.65 to 1.1 for eight in ten. About a quarter of those were measured as diffusivities, which we multiplied by our own heat capacities. For 19 oxide and nitride films the median was 0.8 too, but that range was 0.5 to 1.6, and it predicted the changes between one laboratory's films no better than assuming none. In–Zn and In–Ga–Zn oxides read 0.45 to 0.75, and no oxide of Hf or Zr could be checked. Other temperatures are nearly unchecked, and the cold values can be much lower still, as Si₃N₄'s was at 100 K.", "cautions": ["Some of these results are doubtful; see the notes after them."], "at_300_k_w_per_m_k": 0.689, "along_x_y_and_z_at_300_k_w_per_m_k": [0.686, 0.756, 0.625], "by_temperature_w_per_m_k": {"100 K": 0.402, "150 K": 0.519, "200 K": 0.598, "250 K": 0.652, "300 K": 0.689, "400 K": 0.733, "500 K": 0.757, "600 K": 0.771}, "notes_on_the_results": {"cautions": ["In this cell, some interpolated modes away from Γ are imaginary, and are left out."]}}, "dielectric_response": {"method": "Perturbation theory in r²SCAN+rVV10 by our DFT code, on a shifted 2×2×2 mesh, with the ions' part from the harmonic modes at Γ. One soft mode can dominate that part in a cell.", "known_error": "These weren't themselves checked against measurements. In 356 oxide cells both constants were a median 2% above those of a method in VASP, whose static constant erred by about 25% against measured oxides. That one was 1.6 to 1.8 times too high for five of nine films with much La or Zr, and only 0.4 to 0.6 of the four highest measured constants, those of Nb₂O₅, SrTa₂O₆, LaLuO₃ and a bismuth borate.", "electronic_dielectric_constant": 3.74, "static_dielectric_constant": 19.4, "mean_born_charges_e": {"Hf": 4.48, "La": 4.04, "O": -2.36, "Sr": 2.52}}, "notes_on_the_results": {"remarks": ["1 of the 6 melts showed Bragg peaks at first, and ended amorphous only when cooled again, faster."]}, "run_times": ["r²SCAN+rVV10 relaxation, perturbation theory with a field and Allen–Feldman sums in our DFT code (103 atoms): 933 s on 16 vCPUs (AMD EPYC)."]}